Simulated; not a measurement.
{"title": "HBr breaking its H–Br bond, on bare θ-TaN(0001), ending in Ta", "sort": "an etchant's dissociation", "process": "chemical etching, by neutral molecules or atoms in a vacuum, with no ions, light or solvent", "equation": "the surface + HBr(g) → Br (on 3 Ta) + H (on 3 Ta)", "notation": "A star marks an atom that is bound to the rest of the solid, a dot a dangling bond, and (g) one molecule or atom in the gas.", "surface": "bare θ-TaN(0001), ending in Ta.", "molecules": ["HBr, hydrogen bromide"], "series": [{"series": "A molecule breaks one of its bonds on a bare surface (the surface: bare θ-TaN(0001), ending in Ta)", "what_changes": "the etchant", "here": "HBr"}, {"series": "A molecule breaks one of its bonds on a bare surface (the etchant: HBr)", "what_changes": "the surface and its site", "here": "bare θ-TaN(0001), ending in Ta"}], "method": {"slab": "The slab was cut from the bulk crystal, with 7 atomic layers, and Ta outermost on both sides. The lowest 3 are held at the bulk's places. For this record DFT relaxed all but the 36 held atoms of the slab's 84 (Ta₄₈N₃₆), in a periodic cell of 10.15 by 10.15 Å at 120° (0.89 nm²) that is 25 Å high.", "dft": "Plane-wave PAW DFT, with a cutoff of 510 eV (around which the plane waves fade out), a 3×3 mesh of k-points shifted from Γ by 0.5 and 0.5 of a step, Gaussian smearing of 0.2 eV and a dipole correction. Each gas is one molecule in a box, at the same cutoff. Structures were converged on r²SCAN+rVV10's own forces, to 0.03 eV/Å unless a doubt says otherwise, by our optimiser, in which a learned potential only chooses the next point. Each energy is then a single point with a search for lower electronic states, magnetic ones included. The values in rev-vdW-DF2 and RPBE are such single points on r²SCAN+rVV10's structures, and not those methods' own minima or saddles. RPBE has no dispersion term, so can put a state that dispersion binds, as it does a large adsorbed molecule, far too high.", "search": "Paths were searched with the potential PET-MAD (PET-MAD-S 1.6, learned from r²SCAN without spin), with D3(BJ) added. From 1 choice of reacting atoms it relaxed 80 poses with the bonds half made, tried to climb from 11 of them to saddles, and drove the bonds from 10 other starts, and found 10 paths, repeats included. One of the lowest paths was then tried in DFT. A lower path, or another reaction altogether, may exist. Any barrier between the gas and the path's start wasn't searched for in DFT. Beside those counts, a second search from 34 new starts, with another learned potential, offered DFT no further path. The lowest product was sought from poses of the whole gas, and then by 343 relaxations in another learned potential, with the fragments set down at random sites or as in like cases' products. DFT relaxed 4 of the forms that those searches gave. The times that are listed leave out those searches' runs on the potentials.", "zero_point_terms": "They are harmonic, from the vibrations of 9 atoms at and around the reacting bonds, with all the others held."}, "known_errors": ["This sort of step hasn't been checked against measurements. Where 17 saddles from the same search were set against experiments, mostly for small molecules on silicon and metals, r²SCAN+rVV10's energy from the gas was off by 0.38 eV on average (70% of their mean size), and too low in 16. In a related check of 14 measured bonds of H, O, Cl and I atoms to metals, r²SCAN+rVV10 overbound by a mean 12% (28% in the four with a halogen), where RPBE erred by 5%.", "In a random 44 steps with a whole barrier, a harder search from another seed moved that by a mean 0.04 eV (3%), and lowered no highest saddle by over 0.05 eV, but in two it found only a barrier 0.3 or 0.5 eV (5 or 48%) higher. Of eight with a partial or stray path, it lowered one by 1.05 eV (75% of those barriers' mean). Of 11 with no barrier, it gave a saddle in one. ", "Energies are electronic ones, extrapolated to no smearing, with no zero-point, thermal or entropy terms and no spin–orbit coupling. They hold for this slab and coverage, and the slab's size wasn't varied for this case."], "doubts": ["Some of these results are doubtful; see the notes after them."], "reacting_bonds": {"mechanism_searched": "One H–Br bond parts. The halves were drawn towards open atoms of the surface, but are free to end anywhere, or to part further.", "site_and_mechanism": "with Br drawn to Ta and H to Ta", "bonds_to_break": ["Br85–H86"], "pairs_that_the_search_drew_together": ["Ta73–Br85", "Ta74–H86"]}, "outcome": "No barrier was found along this path. DFT followed it downhill to the reacted state. It starts 0.19 eV below the reactants apart, with the gas's nearest atom 3.6 Å from one of the surface's. The lowest product found is another form of Br (on 3 Ta) + H (on 3 Ta).", "values": [{"quantity": "barrier from the path's start to its end", "definition": "No saddle was found, in r²SCAN+rVV10. The other methods didn't test that.", "eV": {"r²SCAN+rVV10": 0.0}}, {"quantity": "reaction energy", "definition": "The energy of the path's end less that of the reactants apart. It's negative where the step releases energy. The product is the minimum in which this path ends, and may not be the lowest.", "eV": {"r²SCAN+rVV10": -4.31, "rev-vdW-DF2": -3.9, "RPBE": -3.24}, "agreement": "The slab's 2 methods with dispersion agree on the sign, and span 0.41 eV, or 10% of r²SCAN+rVV10's value. RPBE, without dispersion, has the same sign as r²SCAN+rVV10.", "zero_point_term_to_add_eV": {"r²SCAN+rVV10": 0.07}}, {"quantity": "reaction energy to the lowest product found", "definition": "The energy of the same bond's splitting, to the lowest product of a separate search over sites and conformers, which a learned potential proposed and DFT relaxed. No path to that product was calculated. This case's series take this value. In it Br85 is bonded to Ta77, Ta73 and Ta74; H86 is bonded to Ta74, Ta78 and Ta75.", "eV": {"r²SCAN+rVV10": -4.63, "rev-vdW-DF2": -4.16, "RPBE": -3.46}, "agreement": "The slab's 2 methods with dispersion agree on the sign, and span 0.47 eV, or 10% of r²SCAN+rVV10's value. RPBE, without dispersion, has the same sign as r²SCAN+rVV10."}], "notes": ["In rev-vdW-DF2 the atoms' moments differ much from r²SCAN+rVV10's in the path's end.", "In RPBE the atoms' moments differ much from r²SCAN+rVV10's in the path's end."], "states": {"about": "All of these are r²SCAN+rVV10's, unless a key names another method. An atom's number is its place in the cell, and a bonded neighbour is any atom within about 1.3 times the sum of the covalent radii, which at a saddle can be a mere contact. Energies count from the surface before the step, with any arriving gas far away. Stiff vibrations are the harmonic ones above 1300 cm⁻¹, of the atoms around the reacting bonds alone. Atoms' moments are Hirshfeld's. Where a molecule has no bound empty level, its LUMO is a state of its box. A d band's centre is taken from 10 eV below the Fermi level to 5 eV above. The dipole is the whole cell's, and is positive where its positive end is on top.", "in_order": [{"state": "the surface before the step", "is": "a minimum", "bonded_neighbours_Å": {"Ta73": "N61 2.24, N70 2.24, N72 2.24", "Ta74": "N71 2.24, N61 2.24, N62 2.24"}, "bader_charges_e": {"Ta73": 0.79, "Ta74": 0.79}, "work_function_eV": 5.23, "d_band_centres_from_the_fermi_level_eV": {"Ta73": 0.51, "Ta74": 0.51}, "dipole_e_Å": 0.01}, {"state": "the arriving gas", "is": "a molecule of HBr", "lengths_Å": {"Br85–H86": 1.42}, "stiff_vibrations_per_cm": [2637], "bonded_neighbours_Å": {"Br85": "H86 1.42", "H86": "Br85 1.42"}, "bader_charges_e": {"Br85": -0.13, "H86": 0.13}, "homo_lumo_gap_eV": {"r²SCAN+rVV10": 6.8}}, {"state": "the path's start", "is": "no minimum, but the point from which DFT's free relaxation began, as the potential's search placed it", "energy_eV": -0.19, "lengths_Å": {"Br85–H86": 1.42, "Ta73–Br85": 4.38, "Ta74–H86": 3.65}}, {"state": "the path's end", "is": "a minimum", "energy_eV": -4.31, "lengths_Å": {"Br85–H86": 3.17, "Ta73–Br85": 2.73, "Ta74–H86": 1.99}, "bonded_neighbours_Å": {"Ta73": "H86 2.00, N61 2.25, N70 2.25, N72 2.25, Br85 2.73", "Ta74": "H86 1.99, N61 2.23, N71 2.23, N62 2.25", "Br85": "Ta84 2.67, Ta82 2.69, Ta73 2.73", "H86": "Ta74 1.99, Ta73 2.00, Ta83 2.00"}, "bader_charges_e": {"Ta73": 1.14, "Ta74": 1.01, "Br85": -0.62, "H86": -0.66, "sum over the atoms from the gas": -1.28}, "moments_muB": {"cell": 3.69, "Ta73": 0.04, "Ta74": 0.11, "Br85": 0.06, "H86": 0.0}, "work_function_eV": 4.92, "dipole_e_Å": 0.16, "other_bonds_since_the_reactants": "Ta73–H86, Ta82–Br85, Ta83–H86 and Ta84–Br85 formed"}]}, "structures": {"about": "Positions in Å of the reacting groups and the atoms that hold them, with the vacuum along +z. The minima and saddles are r²SCAN+rVV10's. The slab is periodic in its plane, so two bonded atoms may be printed a cell apart.", "the path's start": "N61 -1.69 5.86 13.18; N62 -1.69 8.79 13.18; N70 -4.23 4.39 13.18; N71 -4.23 7.32 13.18; N72 -1.69 2.93 13.18; Ta73 -2.54 4.40 14.65; Ta74 -2.54 7.33 14.64; Ta82 -5.07 2.93 14.65; Ta83 -5.07 5.86 14.65; Ta84 -2.54 1.46 14.65; Br85 -2.77 4.98 18.99; H86 -2.92 6.00 18.02", "the path's end": "N61 -1.69 5.86 13.19; N62 -1.69 8.79 13.18; N70 -4.23 4.40 13.19; N71 -4.23 7.33 13.17; N72 -1.69 2.93 13.19; Ta73 -2.54 4.39 14.67; Ta74 -2.55 7.31 14.64; Ta82 -5.08 2.92 14.67; Ta83 -5.10 5.89 14.64; Ta84 -2.54 1.48 14.67; Br85 -3.40 2.88 16.77; H86 -3.41 5.87 15.71"}, "notes_on_the_results": {"doubts": ["θ-TaN has the structure of WC, and isn't the usual hexagonal phase, ε. Barrier films are mostly cubic or amorphous.", "The program warned of the electronic state or energy of the surface before the step (unconfirmed nonmagnetic state).", "The program warned of the electronic state or energy of the path's start (unconfirmed nonmagnetic state)."]}, "run_times": ["search for the step's paths with the learned potential PET-MAD and D3(BJ) (86 atoms): 433 s on 16 vCPUs (AMD EPYC).", "starts for a second search with the learned potential PET-MAD and D3(BJ) (86 atoms): 203 s on 8 vCPUs (AMD EPYC).", "searches for saddles and their ends with a learned potential, and not DFT (86 atoms): 9 s on one shared H100.", "r²SCAN+rVV10 relaxation, with the learned potential PET-MAD choosing the steps, 6 runs (84 to 86 atoms): 363 to 731 s each on 16 vCPUs (AMD EPYC, AMD EPYC 9755, Intel Xeon Platinum 8259CL).", "r²SCAN+rVV10 single point, with a search for lower electronic states, 8 runs (84 to 86 atoms): 3,442 to 12,970 s each on 16 vCPUs (AMD EPYC, AMD EPYC 9755, Intel Xeon, Intel Xeon 6975P-C, Intel Xeon Platinum 8488C).", "r²SCAN+rVV10 relaxation of a molecule in the DFT code, with the learned potential PET-MAD choosing the steps (2 atoms): 11 s on 8 vCPUs (AMD EPYC).", "r²SCAN+rVV10 single point of a molecule in the DFT code, with a search for lower electronic states (2 atoms): 13 s on 8 vCPUs (AMD EPYC).", "r²SCAN+rVV10 search for saddles and their ends in the DFT code, with the learned potential PET-MAD choosing the steps (86 atoms): 2,070 s on 16 vCPUs (AMD EPYC).", "rev-vdW-DF2 single point, with a search for lower electronic states, 3 runs (84 to 86 atoms): 487 to 629 s each on 16 vCPUs (AMD EPYC, Intel Xeon, Intel Xeon 6975P-C).", "RPBE single point, with a search for lower electronic states, 3 runs (84 to 86 atoms): 485 to 726 s each on 16 vCPUs (AMD EPYC, AMD EPYC 9755, Intel Xeon 6975P-C).", "rev-vdW-DF2 single point of a molecule in the DFT code, with a search for lower electronic states (2 atoms): 11 s on 8 vCPUs (AMD EPYC).", "RPBE single point of a molecule in the DFT code, with a search for lower electronic states (2 atoms): 6 s on 8 vCPUs (AMD EPYC).", "r²SCAN+rVV10 force constants by finite differences in the DFT code, 2 runs (84 to 86 atoms): 3,048 to 3,188 s each on 16 vCPUs (AMD EPYC 9755, Intel Xeon).", "r²SCAN+rVV10 force constants by finite differences in the DFT code (2 atoms): 19 s on 8 vCPUs (AMD EPYC)."]}